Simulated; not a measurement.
{"formula": "IrZnBi", "space_group": "I4/mmm", "property": "orbital make-up of the electronic states", "method": {"name": "r²SCAN, with Löwdin's projections of the states", "program": "our DFT code", "known_error": "In our tests on 61 crystals, our DFT code and VASP agreed within 0.05 eV on a centre and 1 point on a share nine times in ten, but another choice of orbitals often changes a share by 10 to 60% of itself, and typically moves a centre by 0.1 eV, or by 0.3 for an early metal's d and 0.7 for a metal's p."}, "notes": ["Our DFT code projects the states on free atoms' orbitals, made orthogonal by Löwdin's method, and our own script averages over energy, so counts and shares are approximate.", "A shell's centre is the mean energy of the middle 80% of its filled states, over all its element's atoms, and its marks are the means around their 10% and 90% points. Its count includes its share of the bonds, so a formally empty shell has one too.", "In our tests against measurement (in arXiv:1505.05245 and arXiv:2007.11150), r²SCAN put the d states of Zn and Cd 1.6 to 3.2 eV too high.", "Energies are from the Fermi level, and states are counted down to −12 eV, or −17 for Zn 3d, Bi 6s and Bi 6p. A shell may have gaps between its marks, so its centre is a mean and needn't be a level. Weight in a distant band can pull a mark far out, and the centre too.", "Densities of states are of both spins, and are converged to about 5%, except beside narrow peaks and in dips. Those at the Fermi level are averaged over about 0.1 eV, so beside a steep edge they take in its tail.", "The rest of the states lies in shells that aren't named, such as most elements' outer s, or in no orbital, as between the atoms. Most metals' empty p shells aren't projected on, so their neighbours' counts and shares take in part of that weight.", "These states are calculated without spin–orbit coupling, which would split Bi 6p and Ir 5d."], "structure": {"cell": {"a": 4.048, "c": 13.86}, "sites": [["Ir", "4e", 0, 0, 0.112], ["Zn", "4c", 0, 0.5, 0], ["Bi", "4e", 0, 0, 0.3205]], "relaxed_in": "r²SCAN", "starting_structure": "a calculated one from the Alexandria database"}, "values": {"filled_shells": {"Ir 5d": {"electrons_per_atom": 8.4, "centre_eV": -2.62, "lower_mark_eV": -5.1, "upper_mark_eV": -1.1}, "Zn 3d": {"electrons_per_atom": 10.0, "centre_eV": -7.57, "lower_mark_eV": -8.0, "upper_mark_eV": -6.9}, "Bi 6s": {"electrons_per_atom": 1.9, "centre_eV": -11.19, "lower_mark_eV": -12.9, "upper_mark_eV": -4.6}, "Bi 6p": {"electrons_per_atom": 3.2, "centre_eV": -3.86, "lower_mark_eV": -7.4, "upper_mark_eV": -1.2}}, "states_at_the_fermi_level_per_eV_per_atom": 0.37, "mean_states_per_eV_per_atom_in_ranges_from_the_fermi_level": {"−1.5 to 0 eV": 0.51, "−0.3 to 0 eV": 0.32, "0 to 0.3 eV": 0.42, "0 to 1.5 eV": 0.41}, "shares_at_the_fermi_level_percent": {"Ir 5d": 47, "Bi 6p": 30, "Bi 6s": 6, "Zn 3d": 1, "the rest": 16}, "states_at_the_fermi_level_per_eV_per_atom_of_its_element": {"Ir 5d": 0.52, "Zn 3d": 0.013, "Bi 6s": 0.069, "Bi 6p": 0.33}}, "ground_state": {"method": "r²SCAN", "program": "our DFT code", "energy_above_hull_meV_per_atom": 137, "magnetic_order": "none"}, "notes_on_the_results": {"notes": ["Within 1.5 eV of the Fermi level the density of states, per eV and atom and averaged over about 0.1 eV, is highest (0.95) at −1.15 eV. Within 1.5 eV of the Fermi level it is lowest (0.32) at −0.15 eV."]}, "run_times": {"this_property": ["Our DFT code, r²SCAN single point with density of states (6 atoms, 9×9×9 k-mesh, 17×17×17 k-mesh for the density of states): 12 s on 16 vCPUs (AMD EPYC)."]}}